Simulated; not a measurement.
{"formula": "NdBi2O4Br", "space_group": "P4/mmm", "property": "point defect", "of": {"defect": "N on O's site"}, "method": {"name": "HSE06 supercell at one k-point, with the atoms held where r²SCAN left them after a search in PBEsol, and corrected for its size", "program": "VASP 6.6.1, with our DFT code for the band gap and the permittivities, and pydefect 0.10.1 for the correction"}, "notes": ["Charges from +3 to −1 were calculated, in a supercell of 64 atoms whose images lie 11.2 Å apart. There, at one mean-value k-point, away from Γ, VASP relaxed 19 defect structures with PBEsol, and then, with r²SCAN, the best at each charge that the defect held. A relaxation stops, often at its first step in the second functional, once it is predicted to gain under 4 meV more in the first or 8 meV in the second, and that gain is counted. One that runs out of steps may have up to 50 meV left. The size correction (after Kumagai and Oba) uses a static permittivity of 15 to 35 by axis.", "Only the nearest neighbours are listed, so longer bonds may be left out.", "The remaining notes are on the crystal's structure and ground state.", "Nd is calculated as trivalent, with its 4f electrons held in the core, so their moment and levels are left out. Its PAW file is pslibrary's, regenerated with an added f projector that was set by agreement with VASP.", "The gap in r²SCAN is typically 20 to 30% too narrow, by our tests.", "With spin–orbit coupling a gap in r²SCAN is usually too narrow, so it needn't be nearer the real one than the gap without.", "The ground state's values with spin–orbit coupling are our DFT code's without it, plus the changes that VASP finds in r²SCAN, since our DFT code can't add it with our PAW files that hold 4f electrons in the core."], "caution": "Some of these results are doubtful; see the notes after them.", "structure": {"cell": {"a": 3.945, "c": 9.344}, "sites": [["Nd", "1a", 0, 0, 0], ["Bi", "2h", 0.5, 0.5, 0.272], ["O", "4i", 0, 0.5, 0.1571], ["Br", "1b", 0, 0, 0.5]], "relaxed_in": "r²SCAN", "starting_structure": "a measured one from the Crystallography Open Database"}, "values": {"host_band_gap_eV": 2.14, "stable_charges": null, "transition_levels": [{"charges": "+3/+2", "above_valence_band_eV": 0.53, "below_conduction_band_eV": 1.61}, {"charges": "+2/-1", "above_valence_band_eV": null, "below_conduction_band_eV": null}]}, "ground_state": {"method": "r²SCAN", "program": "our DFT code", "energy_above_hull_meV_per_atom": 0, "magnetic_order_without_4f_moments": "none"}, "notes_on_the_results": {"notes": ["VASP then ran HSE06 on five of the defect's structures and on the perfect cell, with the atoms held. Those are the states that were stable in r²SCAN or might become so, and the hybrid hasn't tested any other charge. The valence-band top is the perfect cell's highest level, moved by r²SCAN's step from its k-point to the true top, and the gap of 2.1 eV is HSE06's by our DFT code. These values leave out spin–orbit coupling, which narrows the ground state's gap by 0.17 eV. The 4f electrons of Nd are held in the core, so any band edge, level or trapping that they would bring is left out.", "The study in r²SCAN has these doubts. The closed shell at a charge of +1 came out unstable beside a stable open one, from whose structure it wasn't started. So a lower form or spin of it may have been missed, and its energy and levels aren't settled. That charge may be the lowest in mid-gap, so the energy there isn't settled. The hybrid ran only on its structures, so a level beside a charge of +1 isn't settled here either.", "As the Fermi level rises through the gap, the defect's charge seems to go from +3 to +2, then −1. (+3/+2) lies 0.53 eV above the valence-band top and 1.61 eV below the conduction-band bottom. (+2/−1) isn't settled, and came out 1.40 eV above the valence-band top and 0.74 eV below the conduction-band bottom. It takes more than one electron at once (negative U), and there the charge +1 lies 0.54 eV higher and 0 lies 0.10 eV higher.", "Counting from the valence-band top, the study from r²SCAN's energies, in the same gap, has (+3/+2) at 0.48 eV; (+2/0) at 1.24 eV; (0/−1) at 1.41 eV. Not all of that study's levels are settled.", "At a charge of −1, it has 2 Bi at 2.16 Å and 2 Nd at 2.43 Å, where O had 2 Bi at 2.25 Å and 2 Nd at 2.46 Å. At a charge of +2, with one unpaired electron and 64% of the atoms' spin on one N, it has 1 O at 1.36 Å, 1 Bi at 2.21 Å and 1 Nd at 2.46 Å, where O had 2 Bi at 2.25 Å and 2 Nd at 2.46 Å (of which 1 Nd is now 3.55 Å away and 1 Bi is now 3.60 Å away), and lies 1.4 Å off the site. At a charge of +3, it has 1 O at 1.27 Å, 1 Bi at 2.29 Å and 1 Nd at 2.62 Å, where O had 2 Bi at 2.25 Å and 2 Nd at 2.46 Å (of which 1 Nd is now 3.79 Å away and 1 Bi is now 3.54 Å away), and lies 1.5 Å off the site, and one Bi atom has moved 0.8 Å away from the defect's site.", "At a charge of +3, HSE06 leaves a force of 0.9 eV/Å, net of any in the perfect cell, on an atom, so that state might gain up to some tenths of an eV by relaxing.", "The remaining notes are on the crystal's structure and ground state.", "The ground state's band edges weren't searched for again with spin–orbit coupling, so its gap with that may be too wide."], "on_the_method": {"known_error": "Only two deep acceptors' levels were checked, which were 0.06 and 0.13 eV deeper than measured."}}, "run_times": {"this_property": ["Our DFT code, r²SCAN single point, 2 runs (8 atoms): 5 s (64 k-points) and 6 s (256 k-points) on 4 vCPUs (Intel Xeon).", "Our DFT code, HSE06 single point with band energies (8 atoms, 64 k-points, bands at 1 k-point): 20 s on 16 vCPUs (Intel Xeon).", "Our DFT code, r²SCAN single point with band energies (8 atoms, 128 k-points, bands at 4 k-points): 5 s on 4 vCPUs (AMD EPYC).", "Our DFT code, r²SCAN DFPT Γ-point phonons, permittivity and Born charges with their ground state (8 atoms, 100 k-points, 400-point k-mesh for the field's response in a reduced basis, 1,176-point k-mesh for the sum of the electric susceptibility): 61 s on 16 vCPUs (AMD EPYC).", "pydefect, finite-size charge corrections, 25 runs: 2 to 4 s each on 4 vCPUs, summing to 60 s.", "Its runs, timed or not, include those on the perfect crystal, and the semilocal search for the defect's structures."]}}